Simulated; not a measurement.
{"material": "amorphous SiO₂/largely crystalline HfO₂ with an oxide layer of 50% Gd and 50% La", "family": "dipole layers between amorphous silica and largely crystalline hafnia", "design": {"dopant": "La", "codopant": "Gd", "share": 50}, "added_cations_1e14_per_cm2": {"Gd": 3.63, "La": 3.63}, "method": "Learned potentials made this structure. NEP89 quenched the two films, and PET-MAD relaxed them, and then, with every mass set to 25 u, melted the middle of the stack at 5000 K, held it at 3200 K for 4.5 ps, cooled it to 1400 K in 9 ps and then to 100 K, and relaxed it. r²SCAN in VASP at 420 eV (PAW, Γ point, dipole correction) then relaxed it for up to 12 steps, towards 0.12 eV/Å. Atoms tagged 0 stayed where the potentials put them, and those tagged 2 moved as one body. A threshold shift is the vacuum step of a blank, which is the same stack with a layer of HfO₂, less this stack's. The learned potential is poor for open 4f shells, so it melted Y in place of Gd, and only the DFT relaxation tells the two apart. There Gd is trivalent, with its 4f electrons held in the core, so their levels are left out of the gap. Our DFT code has no PAW file of Eu, Gd or Yb with 4f in the core, so VASP calculated these cells. The undoped ones are our DFT code's.", "check_against_measurements": "This method missed its check: for six elements, differences between mean shifts were 0.32 V off, where 0.25 was allowed and predicting no change gives 0.44. That supports a large change's direction, and not its size. The other quantities are unchecked. Measured with Gd alone, in other stacks: about −0.35 V from a cap of unknown dose, though +0.11 V without the gate's silicon overlayer (Caraveo-Frescas et al., Applied Physics Letters, 2012).", "limits": "There is no silicon channel, gate metal or fixed charge, and the layer was put at the interface by hand. The potentials have no explicit long-range electrostatics. PET-MAD's energies favour large dipoles more than r²SCAN's do, so it probably exaggerates differences between layers. The slab's free faces can set its gap. The melt's height is fixed by an assumed volume for each oxide, which the added thickness mostly repeats.", "note": "This is one small glass. Its step scatters from glass to glass by 0.6 to 1.2 V, depending on the layer, so only the mean of many is a prediction. A state's shares are of its weight inside VASP's PAW spheres, and another division would give other shares.", "zero_of_the_shifts": "The blank only adds HfO₂ to HfO₂, which should shift nothing, yet its vacuum step lies 0.26 ± 0.05 V from that of the stack with no layer, for an unknown cause. So the zero of these shifts is unsure by about that much, and those from the blank were mostly more negative than the measured ones.", "threshold_shift_of_all_cells_V": {"mean": -0.617, "standard_error": 0.077, "cells": 128, "mean_from_the_stack_with_no_layer": -0.352}, "r2SCAN": {"vacuum_step_hafnia_less_silica_eV": -1.712, "slab_gap_eV": 3.915, "highest_filled_state_shares": {"Si": 0.0, "O": 0.96, "Hf": 0.0, "Gd": 0.04, "La": 0.01}, "lowest_empty_state_shares": {"Si": 0.0, "O": 0.14, "Hf": 0.86, "Gd": 0.0, "La": 0.0}, "threshold_shift_V": 0.471, "largest_force_left_eV_per_angstrom": 0.176, "dopants": {"Gd": {"effective_coordination_number": 5.36, "oxygen_bond_angstrom": 2.3, "share_of_its_oxygens_on_Si": 0.53, "share_of_its_oxygens_on_Hf": 0.47}, "La": {"effective_coordination_number": 4.86, "oxygen_bond_angstrom": 2.372, "share_of_its_oxygens_on_Si": 0.68, "share_of_its_oxygens_on_Hf": 0.32}}, "Si_O_Si_bridges": 37, "oxygens_on_one_Si": 22, "O_O_bonds": 0}, "structure_from_the_learned_potentials": {"cell_angstrom": [10.5, 10.5, 29.0], "elements": "Si Si O O O O Si Si O Si Si Si O O Si O O O O O Si Si Si O Si Si O O Si Si O Si O O O O O Si Si O O O O O O O O O O O Si O Si O O O Si O O O Si O O O O O O O O Si Si O O O O O Hf Hf Hf O O O Hf O O O O O Hf O Hf O Hf O O O O Hf O O Hf O Hf Hf Hf O O Hf Hf O Hf O O O O O Hf O O O O O Hf Hf Hf O Hf O Hf O O O O O O Hf O O O O O Hf O Hf O O O O O O Gd La O O La O O Gd O La Gd Gd La O", "tags": "11101110100010000010101010011111000100001110011001001010010111100110010111211111121212222121212112221222111211222212111221212112221111222222112111111111111111111111", "positions_angstrom": [[0.052, 0.093, 11.001], [8.23, 0.944, 9.01], [1.653, 5.634, 9.275], [2.651, 1.291, 7.026], [4.596, 7.627, 15.312], [8.389, 0.659, 13.567], [3.317, 7.333, 16.192], [8.625, 1.405, 5.916], [3.511, 7.87, 17.818], [2.862, 2.906, 6.956], [1.826, 6.92, 8.309], [10.411, 3.842, 5.867], [5.768, 6.366, 11.822], [6.499, 3.457, 7.19], [7.624, 4.631, 7.234], [4.256, 3.054, 6.035], [7.015, 5.874, 6.41], [8.949, 10.359, 5.494], [7.822, 6.036, 13.579], [7.37, 8.236, 5.368], [8.94, 9.638, 13.367], [3.783, 0.12, 7.063], [2.748, 4.529, 9.664], [3.461, 9.398, 6.032], [7.534, 4.681, 14.388], [7.291, 8.768, 8.574], [8.755, 1.414, 7.56], [9.648, 9.003, 14.713], [10.266, 0.788, 16.965], [7.666, 3.9, 10.081], [1.829, 3.149, 13.465], [3.743, 0.16, 12.402], [2.096, 7.242, 5.163], [6.136, 8.044, 7.684], [7.091, 1.838, 5.43], [2.699, 10.327, 13.564], [9.135, 4.276, 6.779], [0.604, 6.722, 5.65], [6.324, 7.329, 6.221], [3.176, 3.6, 8.415], [0.265, 1.366, 11.914], [9.979, 9.403, 12.036], [7.811, 2.309, 9.777], [7.843, 4.937, 8.797], [9.776, 2.42, 5.284], [7.524, 7.995, 9.939], [1.912, 8.185, 9.319], [1.421, 3.504, 6.45], [3.222, 7.095, 7.486], [8.771, 4.385, 11.154], [3.409, 7.758, 6.008], [8.639, 8.682, 7.615], [5.08, 5.009, 11.327], [4.869, 7.239, 5.499], [3.636, 9.567, 11.123], [10.0, 7.893, 5.385], [8.78, 8.806, 5.967], [1.432, 10.438, 10.148], [7.026, 10.352, 8.822], [6.18, 4.013, 10.694], [2.902, 3.173, 12.245], [4.153, 4.239, 12.459], [2.141, 3.662, 10.882], [5.224, 0.85, 6.839], [3.758, 9.966, 8.524], [0.698, 9.946, 17.004], [4.05, 5.356, 10.122], [0.204, 5.249, 5.03], [0.657, 6.54, 7.268], [2.721, 9.546, 9.751], [5.748, 2.313, 6.318], [9.389, 0.254, 9.879], [6.353, 7.92, 18.237], [6.23, 2.528, 20.203], [7.953, 2.52, 23.965], [1.927, 7.957, 15.667], [9.979, 4.245, 19.802], [5.0, 4.257, 19.884], [5.088, 7.704, 19.82], [4.32, 2.267, 14.902], [8.972, 9.576, 20.03], [2.703, 6.025, 23.958], [10.103, 7.719, 19.771], [10.394, 2.523, 23.908], [3.185, 0.724, 18.289], [7.955, 6.019, 23.96], [2.696, 9.524, 23.962], [10.348, 7.776, 21.951], [9.099, 7.772, 23.537], [9.999, 6.149, 16.365], [6.512, 9.52, 22.437], [0.959, 2.539, 20.349], [9.1, 0.769, 23.54], [6.211, 5.997, 20.318], [7.626, 4.267, 22.148], [2.237, 2.9, 16.614], [9.002, 8.215, 17.836], [3.846, 0.771, 23.538], [5.098, 0.77, 21.953], [7.628, 0.768, 22.152], [0.009, 8.045, 16.232], [5.099, 7.769, 21.951], [3.846, 7.773, 23.535], [3.849, 4.272, 23.539], [10.014, 0.889, 19.954], [1.026, 9.628, 20.131], [6.63, 2.313, 16.374], [1.263, 6.025, 22.432], [7.517, 9.522, 18.624], [9.01, 6.033, 19.615], [6.513, 6.019, 22.436], [7.627, 7.771, 22.15], [5.098, 4.27, 21.955], [10.35, 0.771, 21.952], [9.018, 4.099, 14.866], [10.395, 6.024, 23.905], [2.325, 5.951, 18.601], [3.735, 6.16, 19.947], [3.741, 2.447, 20.108], [2.376, 7.775, 22.143], [2.378, 0.774, 22.146], [0.48, 1.542, 18.239], [6.512, 2.517, 22.438], [7.322, 2.494, 18.207], [1.26, 9.525, 22.432], [8.841, 2.458, 19.946], [4.808, 0.736, 19.854], [10.391, 9.525, 23.907], [1.263, 2.523, 22.434], [2.701, 2.524, 23.963], [0.97, 4.37, 18.42], [6.299, 9.456, 20.334], [0.984, 6.069, 20.307], [3.782, 9.374, 19.939], [5.137, 9.52, 23.905], [9.1, 4.268, 23.535], [5.143, 2.52, 23.911], [5.145, 6.024, 23.911], [7.948, 9.52, 23.97], [2.377, 4.273, 22.148], [6.149, 4.188, 18.195], [2.288, 2.586, 18.641], [10.349, 4.269, 21.949], [2.292, 9.43, 18.562], [3.036, 5.756, 16.53], [5.255, 10.457, 12.999], [7.047, 3.391, 13.49], [10.44, 1.677, 15.648], [1.036, 7.647, 18.301], [8.92, 3.862, 17.88], [0.104, 4.006, 16.338], [8.439, 6.837, 11.547], [8.78, 0.609, 17.688], [3.567, 4.204, 18.411], [7.741, 6.028, 17.481], [7.694, 8.662, 12.995], [6.484, 5.051, 15.592], [4.652, 3.872, 16.301], [6.25, 0.633, 18.421], [5.524, 8.066, 13.31], [6.303, 1.558, 14.311], [2.283, 1.524, 14.868], [9.477, 2.807, 12.866], [3.565, 1.715, 11.919]]}, "structure_after_r2SCAN": {"cell_angstrom": [10.5, 10.5, 29.0], "elements": "Si Si O O O O Si Si O Si Si Si O O Si O O O O O Si Si Si O Si Si O O Si Si O Si O O O O O Si Si O O O O O O O O O O O Si O Si O O O Si O O O Si O O O O O O O O Si Si O O O O O Hf Hf Hf O O O Hf O O O O O Hf O Hf O Hf O O O O Hf O O Hf O Hf Hf Hf O O Hf Hf O Hf O O O O O Hf O O O O O Hf Hf Hf O Hf O Hf O O O O O O Hf O O O O O Hf O Hf O O O O O O Gd La O O La O O Gd O La Gd Gd La O", "tags": "11101110100010000010101010011111000100001110011001001010010111100110010111211111121212222121212112221222111211222212111221212112221111222222112111111111111111111111", "positions_angstrom": [[0.167, 0.22, 10.845], [8.232, 0.95, 9.012], [1.672, 5.634, 9.275], [2.651, 1.291, 7.026], [4.963, 7.891, 15.264], [8.696, 0.783, 13.505], [3.674, 7.564, 16.114], [8.625, 1.405, 5.916], [3.883, 8.067, 17.754], [2.862, 2.906, 6.956], [1.826, 6.92, 8.309], [10.411, 3.842, 5.867], [5.712, 6.41, 11.828], [6.499, 3.457, 7.19], [7.624, 4.631, 7.234], [4.256, 3.054, 6.035], [7.015, 5.874, 6.41], [8.949, 10.359, 5.494], [7.967, 6.205, 13.361], [7.37, 8.236, 5.368], [9.255, 9.766, 13.292], [3.783, 0.12, 7.063], [2.781, 4.539, 9.657], [3.461, 9.398, 6.032], [7.794, 4.884, 14.262], [7.291, 8.768, 8.574], [8.755, 1.414, 7.56], [9.965, 9.19, 14.662], [10.589, 1.028, 16.872], [7.73, 3.923, 10.1], [1.936, 3.141, 13.478], [3.88, 0.181, 12.347], [2.096, 7.242, 5.163], [6.136, 8.044, 7.684], [7.091, 1.838, 5.43], [2.893, 10.361, 13.56], [9.135, 4.276, 6.779], [0.604, 6.722, 5.65], [6.324, 7.329, 6.221], [3.176, 3.6, 8.415], [0.359, 1.587, 11.606], [10.302, 9.56, 11.988], [7.868, 2.324, 9.798], [7.843, 4.937, 8.797], [9.776, 2.42, 5.284], [7.554, 7.998, 9.944], [1.911, 8.17, 9.346], [1.421, 3.504, 6.45], [3.222, 7.095, 7.486], [8.883, 4.444, 11.112], [3.409, 7.758, 6.008], [8.639, 8.682, 7.615], [5.117, 5.035, 11.312], [4.869, 7.239, 5.499], [3.656, 9.578, 11.105], [10.0, 7.893, 5.385], [8.78, 8.806, 5.967], [1.506, 10.519, 9.968], [7.026, 10.352, 8.822], [6.258, 4.044, 10.742], [2.974, 3.179, 12.221], [4.212, 4.244, 12.445], [2.179, 3.704, 10.899], [5.224, 0.85, 6.839], [3.758, 9.966, 8.524], [1.078, 10.22, 16.892], [4.106, 5.341, 10.078], [0.204, 5.249, 5.03], [0.657, 6.54, 7.268], [2.755, 9.537, 9.732], [5.748, 2.313, 6.318], [9.408, 0.209, 9.823], [6.73, 8.145, 18.125], [6.593, 2.763, 20.084], [8.319, 2.749, 23.817], [2.287, 8.23, 15.632], [10.328, 4.439, 19.664], [5.36, 4.497, 19.752], [5.447, 7.924, 19.681], [4.585, 2.341, 14.834], [9.335, 9.798, 19.936], [3.069, 6.253, 23.811], [10.464, 7.94, 19.65], [10.761, 2.752, 23.76], [3.528, 0.94, 18.168], [8.321, 6.247, 23.812], [3.062, 9.752, 23.814], [10.715, 8.004, 21.803], [9.466, 8.001, 23.39], [10.373, 6.408, 16.276], [6.879, 9.748, 22.29], [1.322, 2.763, 20.225], [9.466, 0.998, 23.392], [6.577, 6.229, 20.184], [7.992, 4.495, 22.0], [2.605, 3.128, 16.537], [9.384, 8.445, 17.762], [4.213, 1.0, 23.39], [5.465, 0.999, 21.805], [7.994, 0.996, 22.004], [0.374, 8.29, 16.179], [5.466, 7.998, 21.803], [4.213, 8.002, 23.387], [4.215, 4.501, 23.391], [10.369, 1.1, 19.827], [1.394, 9.866, 20.004], [6.927, 2.508, 16.288], [1.629, 6.254, 22.284], [7.879, 9.738, 18.532], [9.408, 6.244, 19.492], [6.879, 6.248, 22.289], [7.993, 8.0, 22.002], [5.465, 4.499, 21.807], [10.716, 1.0, 21.804], [9.314, 4.423, 14.737], [10.762, 6.253, 23.757], [2.687, 6.168, 18.503], [4.111, 6.385, 19.834], [4.117, 2.664, 19.967], [2.743, 8.004, 21.996], [2.744, 1.003, 21.998], [0.808, 1.811, 18.122], [6.878, 2.746, 22.29], [7.656, 2.728, 18.092], [1.626, 9.753, 22.284], [9.205, 2.665, 19.836], [5.162, 0.957, 19.724], [10.757, 9.753, 23.759], [1.63, 2.752, 22.286], [3.068, 2.752, 23.816], [1.325, 4.601, 18.314], [6.661, 9.67, 20.21], [1.37, 6.315, 20.182], [4.153, 9.602, 19.815], [5.504, 9.748, 23.757], [9.466, 4.497, 23.387], [5.51, 2.748, 23.764], [5.512, 6.252, 23.763], [8.314, 9.749, 23.822], [2.744, 4.502, 22.0], [6.504, 4.413, 18.085], [2.638, 2.813, 18.528], [10.716, 4.498, 21.801], [2.667, 9.644, 18.462], [3.343, 5.988, 16.427], [5.426, 10.525, 12.871], [7.306, 3.53, 13.472], [10.709, 1.916, 15.554], [1.403, 7.89, 18.202], [9.266, 4.075, 17.77], [0.491, 4.259, 16.168], [8.766, 6.92, 11.394], [9.129, 0.805, 17.616], [3.901, 4.445, 18.328], [8.113, 6.232, 17.36], [8.039, 8.787, 12.886], [6.793, 5.282, 15.495], [4.959, 4.037, 16.176], [6.623, 0.852, 18.335], [5.866, 8.14, 13.186], [6.55, 1.648, 14.201], [2.563, 1.537, 14.916], [9.753, 2.92, 12.861], [3.629, 1.729, 11.864]]}, "run_times": ["melt and quench of 2 cells with the learned potential PET-MAD, 64 runs (164 atoms): 2,233 to 5,214 s each on 4 vCPUs (AMD EPYC, Intel Xeon).", "r²SCAN relaxation in VASP, 128 runs (164 atoms): 1,324 to 6,794 s each on 16 vCPUs (AMD EPYC, Intel Xeon).", "HSE06 single point in VASP, 4 runs (164 atoms): 1,535 to 2,508 s each on 16 vCPUs (AMD EPYC)."]}